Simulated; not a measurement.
{"series": "Sharp joins of CoSi2 and Mo", "what_changes": "their faces or their orientation, and with those the strains of the match", "about": "These values are gathered from the members' own records, and the series may have further members that aren't given here. A pair of members is compared in the methods that have both. The methods disagree on it if two put it in opposite orders, each by more than any stated margin, and it's otherwise too close to tell if one is within that margin. Signs are counted likewise. A percentage is null where the mean size is within the margin. Agreement between methods doesn't show that they're right.", "quantities": [{"quantity": "the specific resistance at 300 K, in fΩ m²", "methods_and_checks": ["Landauer transmission at zero bias between perfect leads, by plane-wave DFT, with every method on one structure. The value is 1/G − (1/G₁ + 1/G₂)/2, where G₁ and G₂ are the ballistic conductances of the two leads alone. This method missed its lab check. On sharp joins of 27 pairs of elemental metals, the main method differed from the resistances measured in cold, mostly sputtered multilayers by a factor of 1.8 on average, with 16 too high, and several off by over threefold. A magnet counted by a quarter of the sum of its two spins' resistances. Without the 4 pairs that mix most in those samples the mean factor was 1.6. Where two pairs' measurements differ by over 75%, it ordered them rightly 83% of the time. Through a layer of h-BN it was many orders of magnitude under the one measurement, whose transferred sheet may not have been in clean contact. We found no usable measurement for a conducting liner, a residue or a compound's join."], "members": [{"member": "Mo(001) | Si-terminated CoSi2(001)", "note": "13:9 cells of Mo:CoSi2, with their closest rows 34° apart and strains of up to 0.4%. Other forms, in r²SCAN: 2.65 (0.01 J/m² higher).", "r²SCAN": 3.41, "PBEsol": 3.17, "LAK": 3.65}, {"member": "Mo(110) | Si-terminated CoSi2(111)", "note": "15:8 cells of Mo:CoSi2, with their closest rows 5° apart and strains of up to 2.4%. Other forms, in r²SCAN: 1.65 (0.02 J/m² higher).", "r²SCAN": 1.88, "PBEsol": 1.74, "LAK": 2.02}, {"member": "Mo(110) | Si-terminated CoSi2(111), in a second orientation", "note": "12:7 cells of Mo:CoSi2, with their closest rows 24° apart and strains of up to 1.7%. Other forms, in r²SCAN: 1.73 (0.00 J/m² higher).", "r²SCAN": 1.78, "PBEsol": 1.71, "LAK": 1.88}], "agreement": {"margin": 0.02, "all methods": {"on_each_member's_sign": {"agree": 3, "disagree": 0}, "on_each_pair's_order": {"agree": 3, "disagree": 0}}, "PBEsol against r²SCAN": {"on_each_member's_sign": {"agree": 3, "disagree": 0}, "on_each_pair's_order": {"agree": 3, "disagree": 0}, "mean_difference": -0.15, "mean_absolute_difference_as_percent_of_the_mean_size": 6.4, "mean_absolute_difference_in_changes_between_members_as_percent_of_their_mean_size": 10.4}, "LAK against r²SCAN": {"on_each_member's_sign": {"agree": 3, "disagree": 0}, "on_each_pair's_order": {"agree": 3, "disagree": 0}, "mean_difference": 0.16, "mean_absolute_difference_as_percent_of_the_mean_size": 6.8, "mean_absolute_difference_in_changes_between_members_as_percent_of_their_mean_size": 8.6}}}, {"quantity": "the work of adhesion (the least, where several interfaces were parted), in J/m²", "methods_and_checks": ["Plane-wave DFT, at 0 K, with the other methods as single points. Works of adhesion missed our lab check, on 12 similar pairs, nearly all with Cu. Clean cells at 0 K differed from the measurements, most of which were made hot, by 99% of their size on average (10 too high)."], "members": [{"member": "Mo(001) | Si-terminated CoSi2(001)", "note": "13:9 cells of Mo:CoSi2, with their closest rows 34° apart and strains of up to 0.4%.", "r²SCAN": 4.39, "PBEsol": 4.64, "RPBE": 3.78}, {"member": "Mo(110) | Si-terminated CoSi2(111)", "note": "15:8 cells of Mo:CoSi2, with their closest rows 5° apart and strains of up to 2.4%.", "r²SCAN": 3.63, "PBEsol": 3.83, "RPBE": 3.07}, {"member": "Mo(110) | Si-terminated CoSi2(111), in a second orientation", "note": "12:7 cells of Mo:CoSi2, with their closest rows 24° apart and strains of up to 1.7%.", "r²SCAN": 3.73, "PBEsol": 3.92, "RPBE": 3.15}], "agreement": {"margin": 0.05, "all methods": {"on_each_member's_sign": {"agree": 3, "disagree": 0}, "on_each_pair's_order": {"agree": 3, "disagree": 0}}, "PBEsol against r²SCAN": {"on_each_member's_sign": {"agree": 3, "disagree": 0}, "on_each_pair's_order": {"agree": 3, "disagree": 0}, "mean_difference": 0.213, "mean_absolute_difference_as_percent_of_the_mean_size": 5.4, "mean_absolute_difference_in_changes_between_members_as_percent_of_their_mean_size": 7.9}, "RPBE against r²SCAN": {"on_each_member's_sign": {"agree": 3, "disagree": 0}, "on_each_pair's_order": {"agree": 3, "disagree": 0}, "mean_difference": -0.583, "mean_absolute_difference_as_percent_of_the_mean_size": 14.9, "mean_absolute_difference_in_changes_between_members_as_percent_of_their_mean_size": 6.6}}}]}